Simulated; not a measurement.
{"series": "A free film of β (C2/m) Ga2O3 with (001) faces, at its crystal's own lattice, bare", "what_changes": "the thickness", "about": "These values are gathered from the members' own records, and the series may have further members that aren't given here. A pair of members is compared in the methods that have both. The methods disagree on it if two put it in opposite orders, each by more than any stated margin, and it's otherwise too close to tell if one is within that margin. Signs are counted likewise. A percentage is null where the mean size is within the margin. Agreement between methods doesn't show that they're right.", "quantities": [{"quantity": "the mean surface energy of its two faces, in J/m²", "methods_and_checks": ["Single points, in VASP unless another code is named, on r²SCAN+rVV10 structures that the learned potential PET-MAD searched, at 0 K with static nuclei. One-shot HSE06 is HSE06's energy and levels on r²SCAN+rVV10's orbitals, without self-consistency. r²SCAN+rVV10's bare surface energies, as means over Wulff shapes, against 17 measured on oxides, nearly all by calorimetry on powders: 28% off on average (our mark is 25%), and 7 are too large in size; the changes between them are 79% off (mark 50%), and 37 of 49 go the right way. This missed our marks. The measurements disagree too: monoclinic ZrO2 has 3.45 J/m² by its heat of solution (Radha et al., 2009), and 1.93 by that of adsorbing water (Drazin and Castro, 2015). r²SCAN+rVV10's shifts of the outer atoms, against 18 from diffraction on TiO2, Al2O3, MgO and ZnO: 64% off on average (our mark is 40%), and 12 are too large in size; 16 of 18 have the right sign. This missed our marks. A search with twice the effort, from another seed, found a lower form, by over 0.02 J/m², in 0 of 40 bare films that keep their phase. The largest gain was 0.00 J/m², or 0% of their mean surface energy. The records give the forms so found, but a film with no such start may have missed as much."], "members": [{"member": "2 layers", "note": "It has left its phase, as it was cut."}, {"member": "3 layers", "note": "A film that we count as having left this phase is 0.20 J/m² lower in r²SCAN+rVV10. Any faces with which it leaves its phase are passed over, so its faces needn't be those that it has at other thicknesses. Its cut leaves two unlike faces.", "r²SCAN+rVV10": 1.852, "r²SCAN": 1.626, "PBEsol": 1.47, "LDA": 1.715, "one-shot HSE06": 1.465, "HSE06": 1.46}, {"member": "4 layers", "note": "It lies on another cut of the crystal than the one that breaks the fewest bonds, on which it ended higher or left its phase. Like films may lie on either cut, and a difference between them can be mainly due to that.", "r²SCAN+rVV10": 1.571, "r²SCAN": 1.337, "PBEsol": 1.209, "LDA": 1.431, "one-shot HSE06": 1.147}, {"member": "5 layers", "note": "Its cut leaves two unlike faces.", "r²SCAN+rVV10": 1.741, "r²SCAN": 1.497, "PBEsol": 1.335, "LDA": 1.583, "one-shot HSE06": 1.318}, {"member": "6 layers", "note": "It lies on another cut of the crystal than the one that breaks the fewest bonds, on which it ended higher or left its phase. Like films may lie on either cut, and a difference between them can be mainly due to that.", "r²SCAN+rVV10": 1.593, "r²SCAN": 1.36, "PBEsol": 1.231, "LDA": 1.448, "one-shot HSE06": 1.168}, {"member": "8 layers", "note": "It lies on another cut of the crystal than the one that breaks the fewest bonds, on which it ended higher or left its phase. Like films may lie on either cut, and a difference between them can be mainly due to that.", "r²SCAN+rVV10": 1.595, "r²SCAN": 1.362, "PBEsol": 1.234, "LDA": 1.447, "one-shot HSE06": 1.171}], "agreement": {"margin": 0.02, "all methods": {"on_each_member's_sign": {"agree": 5, "disagree": 0}, "on_each_pair's_order": {"agree": 7, "disagree": 0, "too_close_to_tell": 3}}, "r²SCAN against r²SCAN+rVV10": {"on_each_member's_sign": {"agree": 5, "disagree": 0}, "on_each_pair's_order": {"agree": 9, "disagree": 0, "too_close_to_tell": 1}, "mean_difference": -0.234, "mean_absolute_difference_as_percent_of_the_mean_size": 14.0, "mean_absolute_difference_in_changes_between_members_as_percent_of_their_mean_size": 5.2}, "PBEsol against r²SCAN+rVV10": {"on_each_member's_sign": {"agree": 5, "disagree": 0}, "on_each_pair's_order": {"agree": 9, "disagree": 0, "too_close_to_tell": 1}, "mean_difference": -0.375, "mean_absolute_difference_as_percent_of_the_mean_size": 22.4, "mean_absolute_difference_in_changes_between_members_as_percent_of_their_mean_size": 15.5}, "LDA against r²SCAN+rVV10": {"on_each_member's_sign": {"agree": 5, "disagree": 0}, "on_each_pair's_order": {"agree": 7, "disagree": 0, "too_close_to_tell": 3}, "mean_difference": -0.146, "mean_absolute_difference_as_percent_of_the_mean_size": 8.7, "mean_absolute_difference_in_changes_between_members_as_percent_of_their_mean_size": 7.0}, "one-shot HSE06 against r²SCAN+rVV10": {"on_each_member's_sign": {"agree": 5, "disagree": 0}, "on_each_pair's_order": {"agree": 9, "disagree": 0, "too_close_to_tell": 1}, "mean_difference": -0.417, "mean_absolute_difference_as_percent_of_the_mean_size": 24.9, "mean_absolute_difference_in_changes_between_members_as_percent_of_their_mean_size": 10.8}}}, {"quantity": "the film's energy over the compound's usual crystal, in meV per cation", "methods_and_checks": ["Single points, in VASP unless another code is named, on r²SCAN+rVV10 structures that the learned potential PET-MAD searched, at 0 K with static nuclei. One-shot HSE06 is HSE06's energy and levels on r²SCAN+rVV10's orbitals, without self-consistency. r²SCAN+rVV10's bare surface energies, as means over Wulff shapes, against 17 measured on oxides, nearly all by calorimetry on powders: 28% off on average (our mark is 25%), and 7 are too large in size; the changes between them are 79% off (mark 50%), and 37 of 49 go the right way. This missed our marks. The measurements disagree too: monoclinic ZrO2 has 3.45 J/m² by its heat of solution (Radha et al., 2009), and 1.93 by that of adsorbing water (Drazin and Castro, 2015). r²SCAN+rVV10's shifts of the outer atoms, against 18 from diffraction on TiO2, Al2O3, MgO and ZnO: 64% off on average (our mark is 40%), and 12 are too large in size; 16 of 18 have the right sign. This missed our marks. A search with twice the effort, from another seed, found a lower form, by over 0.02 J/m², in 0 of 40 bare films that keep their phase. The largest gain was 0.00 J/m², or 0% of their mean surface energy. The records give the forms so found, but a film with no such start may have missed as much."], "members": [{"member": "2 layers", "note": "It has left its phase, as it was cut.", "r²SCAN+rVV10": 680.1, "r²SCAN": 547.9, "PBEsol": 492.8, "LDA": 631.8, "one-shot HSE06": 436.9, "HSE06": 435.5}, {"member": "3 layers", "note": "A film that we count as having left this phase is 0.20 J/m² lower in r²SCAN+rVV10. Any faces with which it leaves its phase are passed over, so its faces needn't be those that it has at other thicknesses. Its cut leaves two unlike faces.", "r²SCAN+rVV10": 717.9, "r²SCAN": 630.3, "PBEsol": 569.8, "LDA": 664.5, "one-shot HSE06": 567.7, "HSE06": 565.9}, {"member": "4 layers", "note": "It lies on another cut of the crystal than the one that breaks the fewest bonds, on which it ended higher or left its phase. Like films may lie on either cut, and a difference between them can be mainly due to that.", "r²SCAN+rVV10": 456.5, "r²SCAN": 388.6, "PBEsol": 351.5, "LDA": 416.0, "one-shot HSE06": 333.3}, {"member": "5 layers", "note": "Its cut leaves two unlike faces.", "r²SCAN+rVV10": 404.8, "r²SCAN": 348.0, "PBEsol": 310.3, "LDA": 368.0, "one-shot HSE06": 306.6}, {"member": "6 layers", "note": "It lies on another cut of the crystal than the one that breaks the fewest bonds, on which it ended higher or left its phase. Like films may lie on either cut, and a difference between them can be mainly due to that.", "r²SCAN+rVV10": 308.7, "r²SCAN": 263.4, "PBEsol": 238.6, "LDA": 280.5, "one-shot HSE06": 226.4}, {"member": "8 layers", "note": "It lies on another cut of the crystal than the one that breaks the fewest bonds, on which it ended higher or left its phase. Like films may lie on either cut, and a difference between them can be mainly due to that.", "r²SCAN+rVV10": 231.8, "r²SCAN": 197.9, "PBEsol": 179.3, "LDA": 210.3, "one-shot HSE06": 170.1}], "agreement": {"margin": 3.0, "all methods": {"on_each_member's_sign": {"agree": 6, "disagree": 0}, "on_each_pair's_order": {"agree": 15, "disagree": 0}}, "r²SCAN against r²SCAN+rVV10": {"on_each_member's_sign": {"agree": 6, "disagree": 0}, "on_each_pair's_order": {"agree": 15, "disagree": 0}, "mean_difference": -70.6, "mean_absolute_difference_as_percent_of_the_mean_size": 15.1, "mean_absolute_difference_in_changes_between_members_as_percent_of_their_mean_size": 17.5}, "PBEsol against r²SCAN+rVV10": {"on_each_member's_sign": {"agree": 6, "disagree": 0}, "on_each_pair's_order": {"agree": 15, "disagree": 0}, "mean_difference": -110.0, "mean_absolute_difference_as_percent_of_the_mean_size": 23.5, "mean_absolute_difference_in_changes_between_members_as_percent_of_their_mean_size": 25.5}, "LDA against r²SCAN+rVV10": {"on_each_member's_sign": {"agree": 6, "disagree": 0}, "on_each_pair's_order": {"agree": 15, "disagree": 0}, "mean_difference": -38.1, "mean_absolute_difference_as_percent_of_the_mean_size": 8.2, "mean_absolute_difference_in_changes_between_members_as_percent_of_their_mean_size": 6.2}, "one-shot HSE06 against r²SCAN+rVV10": {"on_each_member's_sign": {"agree": 6, "disagree": 0}, "on_each_pair's_order": {"agree": 15, "disagree": 0}, "mean_difference": -126.0, "mean_absolute_difference_as_percent_of_the_mean_size": 27.1, "mean_absolute_difference_in_changes_between_members_as_percent_of_their_mean_size": 31.6}, "HSE06 against r²SCAN+rVV10": {"on_each_member's_sign": {"agree": 2, "disagree": 0}, "on_each_pair's_order": {"agree": 1, "disagree": 0}, "mean_difference": -198.0, "mean_absolute_difference_as_percent_of_the_mean_size": 28.4, "mean_absolute_difference_in_changes_between_members_as_percent_of_their_mean_size": 245.0}}}, {"quantity": "the film's gap, in eV", "methods_and_checks": ["Single points, in VASP unless another code is named, on r²SCAN+rVV10 structures that the learned potential PET-MAD searched, at 0 K with static nuclei. One-shot HSE06 is HSE06's energy and levels on r²SCAN+rVV10's orbitals, without self-consistency. The crystals' ionisation energies in HSE06, one-shot or self-consistent, against 9 from photoemission on oxides and GaN: 7% off on average (our mark is 10%), and 3 are too large in size; the changes between them are 71% off (mark 50%), and 24 of 27 go the right way. This missed our marks. A search with twice the effort, from another seed, found a lower form, by over 0.02 J/m², in 0 of 40 bare films that keep their phase. The largest gain was 0.00 J/m², or 0% of their mean surface energy. The records give the forms so found, but a film with no such start may have missed as much. One-shot gaps are wider than self-consistent ones by 10% in TiO2, 32% in CeO2, and within 5% of them in our other compounds that had both."], "members": [{"member": "2 layers", "note": "It has left its phase, as it was cut.", "r²SCAN+rVV10": 1.97, "one-shot HSE06": 3.13, "HSE06": 3.13}, {"member": "3 layers", "note": "A film that we count as having left this phase is 0.20 J/m² lower in r²SCAN+rVV10. Any faces with which it leaves its phase are passed over, so its faces needn't be those that it has at other thicknesses. Its cut leaves two unlike faces.", "r²SCAN+rVV10": 1.4, "one-shot HSE06": 2.56, "HSE06": 2.53}, {"member": "4 layers", "note": "It lies on another cut of the crystal than the one that breaks the fewest bonds, on which it ended higher or left its phase. Like films may lie on either cut, and a difference between them can be mainly due to that.", "r²SCAN+rVV10": 1.67, "one-shot HSE06": 2.85}, {"member": "5 layers", "note": "Its cut leaves two unlike faces.", "r²SCAN+rVV10": 1.73, "one-shot HSE06": 2.94}, {"member": "6 layers", "note": "It lies on another cut of the crystal than the one that breaks the fewest bonds, on which it ended higher or left its phase. Like films may lie on either cut, and a difference between them can be mainly due to that.", "r²SCAN+rVV10": 1.65, "one-shot HSE06": 2.83}, {"member": "8 layers", "note": "It lies on another cut of the crystal than the one that breaks the fewest bonds, on which it ended higher or left its phase. Like films may lie on either cut, and a difference between them can be mainly due to that.", "r²SCAN+rVV10": 1.63, "one-shot HSE06": 2.82}], "agreement": {"margin": 0.05, "all methods": {"on_each_member's_sign": {"agree": 6, "disagree": 0}, "on_each_pair's_order": {"agree": 12, "disagree": 0, "too_close_to_tell": 3}}, "one-shot HSE06 against r²SCAN+rVV10": {"on_each_member's_sign": {"agree": 6, "disagree": 0}, "on_each_pair's_order": {"agree": 12, "disagree": 0, "too_close_to_tell": 3}, "mean_difference": 1.18, "mean_absolute_difference_as_percent_of_the_mean_size": 70.4, "mean_absolute_difference_in_changes_between_members_as_percent_of_their_mean_size": 10.7}, "HSE06 against r²SCAN+rVV10": {"on_each_member's_sign": {"agree": 2, "disagree": 0}, "on_each_pair's_order": {"agree": 1, "disagree": 0}, "mean_difference": 1.15, "mean_absolute_difference_as_percent_of_the_mean_size": 68.0, "mean_absolute_difference_in_changes_between_members_as_percent_of_their_mean_size": 5.3}}}, {"quantity": "the crystal's ionisation energy through the film's faces, as their mean, in eV", "methods_and_checks": ["Single points, in VASP unless another code is named, on r²SCAN+rVV10 structures that the learned potential PET-MAD searched, at 0 K with static nuclei. One-shot HSE06 is HSE06's energy and levels on r²SCAN+rVV10's orbitals, without self-consistency. The crystals' ionisation energies in HSE06, one-shot or self-consistent, against 9 from photoemission on oxides and GaN: 7% off on average (our mark is 10%), and 3 are too large in size; the changes between them are 71% off (mark 50%), and 24 of 27 go the right way. This missed our marks. A search with twice the effort, from another seed, found a lower form, by over 0.02 J/m², in 0 of 40 bare films that keep their phase. The largest gain was 0.00 J/m², or 0% of their mean surface energy. The records give the forms so found, but a film with no such start may have missed as much. One-shot gaps are wider than self-consistent ones by 10% in TiO2, 32% in CeO2, and within 5% of them in our other compounds that had both."], "members": [{"member": "2 layers", "note": "It has left its phase, as it was cut."}, {"member": "3 layers", "note": "A film that we count as having left this phase is 0.20 J/m² lower in r²SCAN+rVV10. Any faces with which it leaves its phase are passed over, so its faces needn't be those that it has at other thicknesses. Its cut leaves two unlike faces.", "r²SCAN+rVV10": 8.24, "one-shot HSE06": 9.08, "HSE06": 9.06}, {"member": "4 layers", "note": "It lies on another cut of the crystal than the one that breaks the fewest bonds, on which it ended higher or left its phase. Like films may lie on either cut, and a difference between them can be mainly due to that.", "r²SCAN+rVV10": 8.48, "one-shot HSE06": 9.32}, {"member": "5 layers", "note": "Its cut leaves two unlike faces.", "r²SCAN+rVV10": 9.02, "one-shot HSE06": 9.87}, {"member": "6 layers", "note": "It lies on another cut of the crystal than the one that breaks the fewest bonds, on which it ended higher or left its phase. Like films may lie on either cut, and a difference between them can be mainly due to that.", "r²SCAN+rVV10": 8.47, "one-shot HSE06": 9.32}, {"member": "8 layers", "note": "It lies on another cut of the crystal than the one that breaks the fewest bonds, on which it ended higher or left its phase. Like films may lie on either cut, and a difference between them can be mainly due to that.", "r²SCAN+rVV10": 8.45, "one-shot HSE06": 9.3}], "agreement": {"margin": 0.05, "all methods": {"on_each_member's_sign": {"agree": 5, "disagree": 0}, "on_each_pair's_order": {"agree": 7, "disagree": 0, "too_close_to_tell": 3}}, "one-shot HSE06 against r²SCAN+rVV10": {"on_each_member's_sign": {"agree": 5, "disagree": 0}, "on_each_pair's_order": {"agree": 7, "disagree": 0, "too_close_to_tell": 3}, "mean_difference": 0.846, "mean_absolute_difference_as_percent_of_the_mean_size": 9.9, "mean_absolute_difference_in_changes_between_members_as_percent_of_their_mean_size": 1.9}}}, {"quantity": "the mean surface stress, in N/m", "methods_and_checks": ["Single points, in VASP unless another code is named, on r²SCAN+rVV10 structures that the learned potential PET-MAD searched, at 0 K with static nuclei. One-shot HSE06 is HSE06's energy and levels on r²SCAN+rVV10's orbitals, without self-consistency. It hasn't been checked against measurements. A search with twice the effort, from another seed, found a lower form, by over 0.02 J/m², in 0 of 40 bare films that keep their phase. The largest gain was 0.00 J/m², or 0% of their mean surface energy. The records give the forms so found, but a film with no such start may have missed as much."], "members": [{"member": "2 layers", "note": "It has left its phase, as it was cut."}, {"member": "3 layers", "note": "A film that we count as having left this phase is 0.20 J/m² lower in r²SCAN+rVV10. Any faces with which it leaves its phase are passed over, so its faces needn't be those that it has at other thicknesses. Its cut leaves two unlike faces.", "r²SCAN+rVV10": 0.93}, {"member": "4 layers", "note": "It lies on another cut of the crystal than the one that breaks the fewest bonds, on which it ended higher or left its phase. Like films may lie on either cut, and a difference between them can be mainly due to that.", "r²SCAN+rVV10": 0.23}, {"member": "5 layers", "note": "Its cut leaves two unlike faces.", "r²SCAN+rVV10": 0.51}, {"member": "6 layers", "note": "It lies on another cut of the crystal than the one that breaks the fewest bonds, on which it ended higher or left its phase. Like films may lie on either cut, and a difference between them can be mainly due to that.", "r²SCAN+rVV10": -0.07}, {"member": "8 layers", "note": "It lies on another cut of the crystal than the one that breaks the fewest bonds, on which it ended higher or left its phase. Like films may lie on either cut, and a difference between them can be mainly due to that.", "r²SCAN+rVV10": -0.24}]}]}